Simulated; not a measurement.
{"formula": "Au2InAlTe4", "space_group": "I-4", "property": "electric field gradients and quadrupole couplings", "method": {"name": "r²SCAN+rVV10", "program": "dft", "known_error": "These runs use's own PAW data, which differ from the ground state's."}, "notes": ["The gradients are for atoms at rest. Vzz is the tensor's principal value of largest size. A coupling is the size of eQVzz/h, for the isotope's tabulated quadrupole moment Q (Stone, IAEA, INDC(NDS)-0833, 2021). A site's number counts its element's sites in the structure's order.", "Spin–orbit coupling is left out, which can move the gradients at and beside Au, In and Te. In our tests it moved some heavy elements' by next to nothing, and Bi's in Bi₂Se₃ by over half.", "The remaining notes are on the crystal's structure and ground state.", "The ground state's two gaps alone don't show whether spin–orbit coupling has inverted the bands.", "Without spin–orbit coupling, a narrow gap in r²SCAN+rVV10 of a compound of Sb, Te, Hg or Tl can be too wide as well as too narrow.", "With spin–orbit coupling a gap in r²SCAN+rVV10 is usually too narrow, unless the bands are inverted, so it needn't be nearer the real one than the gap without."], "caution": "Some of these results are doubtful; see the notes after them.", "structure": {"cell": {"a": 6.312, "c": 12.503}, "sites": [["Au", "2a", 0, 0, 0], ["Au", "2c", 0, 0.5, 0.25], ["In", "2b", 0, 0, 0.5], ["Al", "2d", 0, 0.5, 0.75], ["Te", "8g", 0.2375, 0.2502, 0.8694]], "relaxed_in": "r²SCAN+rVV10", "starting_structure": "a calculated one from the Open Quantum Materials Database"}, "values": {"sites": {"Au1": {"Vzz_1e21_V_per_m2": -0.86, "asymmetry": 0.0, "Vzz_axis": "along c", "isotope": "197Au", "quadrupole_coupling_size_MHz": 11.3, "highest_NQR_line_MHz": 5.66}, "Au2": {"Vzz_1e21_V_per_m2": 4.68, "asymmetry": 0.0, "Vzz_axis": "along c", "isotope": "197Au", "quadrupole_coupling_size_MHz": 61.9, "highest_NQR_line_MHz": 31.0}, "In": {"Vzz_1e21_V_per_m2": -1.38, "asymmetry": 0.0, "isotope": "115In", "quadrupole_coupling_size_MHz": 25.8, "highest_NQR_line_MHz": 4.29}, "Al": {"Vzz_1e21_V_per_m2": 0.02, "asymmetry": 0.0, "isotope": "27Al", "quadrupole_coupling_size_MHz": 0.071, "highest_NQR_line_MHz": 0.021}, "Te": {"Vzz_1e21_V_per_m2": -13.7, "asymmetry": 0.91}}}, "ground_state": {"method": "r²SCAN+rVV10", "program": "dft", "energy_above_hull_meV_per_atom": 46, "magnetic_order": "none"}, "notes_on_the_results": {"notes": ["By Löwdin's projections in the DFT code, Au1's d orbitals hold 9.81 electrons, and dxy + dx²−y² − (dxz + dyz)/2 − dz² is +0.01, with z along the axis of Vzz; Au2's d orbitals hold 9.82 electrons, and dxy + dx²−y² − (dxz + dyz)/2 − dz² is 0.00, with z along the axis of Vzz. These counts move charge from anions to cations, so they compare only between sites with like neighbours, and to about 0.03 electron. A positive imbalance makes Vzz more positive, but uneven p orbitals, which aren't counted, often outweigh it.", "The gradient at Au1 and Au2 is less sure than the known error says. Those of linear gold(I) were 11 to 38% too small, and those of square-planar gold(III) up to 1.9 mm/s off, most of all where the measured one is near zero.", "Where the asymmetry is near 1, Vzz's sign and axis say little."]}, "run_times": {"this_property": ["r²SCAN+rVV10 single point with electric field gradients (8 atoms, 144 k-points): 42 s on 4 vCPUs (Intel Xeon).", "r²SCAN+rVV10 single point (8 atoms, 144 k-points): 28 s on 4 vCPUs (AMD EPYC).", "Together these used 4.7 vCPU-minutes."]}}